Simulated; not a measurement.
{"title": "Selective deposition: binding and first reactions of Ru(acac)₂(CO)₂ [bis(acetylacetonato)dicarbonylruthenium] on amorphous Al₂O₃ with 7.2 OH per nm²", "notation": "A star marks what is bound to the surface. acac is acetylacetonato and CO is carbonyl.", "series": [{"series": "Selective deposition: Ru(acac)₂(CO)₂ [bis(acetylacetonato)dicarbonylruthenium] on each surface", "what_changes": "the surface"}, {"series": "Selective deposition: each precursor on amorphous Al₂O₃ with 7.2 OH per nm²", "what_changes": "the precursor"}], "method": {"slab": "The slab was cut from a glass that the learned potential PET-MAD-S 1.6 quenched from the melt, and that r²SCAN+rVV10 relaxed to zero stress. Its lower part is held, and carries three split water molecules. That potential placed the water, and annealed the slab, and r²SCAN+rVV10 then chose among several forms. The cell holds 2 copies of that patch, and the counts and areas in its description are for one. For this record DFT relaxed all but the 104 held atoms of the slab's 222 (Al₇₂H₂₈O₁₂₂), in a periodic cell of 14.95 by 14.84 Å at 92° (2.22 nm²) that is 35 Å high.", "dft": "Plane-wave PAW DFT, with a cutoff of 540 eV (around which the plane waves fade out), the Γ point alone, Gaussian smearing of 0.01 eV and a dipole correction. Each gas is one molecule in a box, at the same cutoff. Structures were converged on r²SCAN+rVV10's own forces, to 0.03 eV/Å unless a doubt says otherwise, by our optimiser, in which a learned potential only chooses the next point. Each energy is then a single point with a search for lower electronic states, magnetic ones included. The values in HSE06-D3(BJ), optB88-vdW, rev-vdW-DF2 and ωB97M-V are such single points on r²SCAN+rVV10's structures, and not those methods' own minima or saddles.", "search_for_poses": "Poses of the whole molecule were proposed by the learned potential PET-MAD-S 1.6.0 and another learned potential, from 240 starts and by brief heating. DFT relaxed 6 of the lowest. The bound state is the lowest that stayed whole, of those and of the reactions' own starts, and a lower one may exist.", "search_for_reactions": "The sorts of reaction were chosen by rule, from the molecule's groups and the face's sites. Each was searched with the potential PET-MAD (PET-MAD-S 1.6, learned from r²SCAN without spin), with D3(BJ) added, from many docked starts at a few sites of each kind and from the lowest poses, by climbing from half-made bonds and by driving them. A second search with a learned potential proposed further paths. DFT followed the likeliest paths of the likeliest sorts, going by their tops and by how firmly their products are held. A product is its own path's, where one was joined, and a lower one may lie at another site. A saddle has a negative curvature in DFT, and was followed down on both sides unless its outcome says otherwise. No barrier was searched for between the gas, the bound state and a path's own start. A lower path, or another reaction altogether, may exist.", "warnings": "The optimiser's points go through the program's interface for dynamics, which can warn of a trajectory's energy whenever the search jumps to an unrelated structure. A real change of electronic state at a given structure shows against its single point, and is then listed as a doubt.", "states": "All of these are r²SCAN+rVV10's, unless a key names another method. An atom's number is its place in the cell, and a bonded neighbour is any atom within about 1.3 times the sum of the covalent radii, which at a saddle can be a mere contact. Energies count from the surface before the step, with any arriving gas far away. An imaginary wavenumber is from DFT's curvature along a direction that the optimiser's model gave, so its size is a lower limit. A slab's gap and edges are those of the whole thin slab at its k-points, surface states and underside included, so they aren't the material's own. Where a molecule has no bound empty level, its LUMO is a state of its box. The dipole is the whole cell's, and is positive where its positive end is on top. Lists of vibrations hold the other atoms still, and so can give a smaller imaginary one. Positions are those of the molecule and the atoms that hold it, with the vacuum along +z."}, "known_errors": ["This method's transition states missed our check against measurements: r²SCAN+rVV10 put 18 of 19, mostly of small molecules on silicon and metals, lower against the gas than experiments do, and was off by 0.38 eV on average (76% of their mean size, or 3.7 decades in a rate at 250 °C), and rev-vdW-DF2 by 0.30 eV (59%). A second check judged r²SCAN+rVV10's mean errors by pass marks that we fixed beforehand. Its measurements are mostly of small molecules, and its desorptions mostly of weakly bound ones, near 200 K. The 55 free-energy barriers to desorption from metals were 22% off, mostly too high, which passes, but is no better than guessing one value for all (rev-vdW-DF2 was 30% off, mostly too low, and misses). Without Au and Ag r²SCAN+rVV10's error is 32%, which would miss. The 31 on bare oxides and graphite were 18% off, which passes (rev-vdW-DF2 was 29% off, and misses). The 20 prefactors of desorption were 1.5 decades off, mostly too high, which only just passes, but is no better than guessing one value for all. The 16 free-energy barriers to a first reaction on metals were 26% off, mostly too low, which misses (rev-vdW-DF2 was 26% off, mostly too low, and misses). The 14 free-energy barriers to a layer's decomposition on metals were 51% off, mostly too high, which misses, and is no better than guessing one value for all (rev-vdW-DF2 was 50% off, and misses). The worst was four times too high, in a perfect layer that left its fragments no free site, and 3 more layers gave no value. The 10 chances that a precursor reacts at a collision were 4.2 decades off, too high in 8, which misses, and is no better than guessing one value for all (rev-vdW-DF2 was 4.0 decades off, too high in 8, and misses). About half of those references are our estimates from the dose that saturates a face, whereas the calculation is for its best site. The 12 chances that H₂ or CH₄ reacts at a collision with a metal were 1.6 decades off, too high in 12, which passes (rev-vdW-DF2 was 1.0 decades off, too high in 10, and passes). The 43 full layers' densities were 27% off, which misses. On metals the outcome was right for 42 of 43 molecules that react on heating, and 18 of 27 that leave whole, which misses. Another 5 of its slowest cases hadn't ended. No rate was checked for a precursor of Mo, Ru or Hf, on a native oxide, or for any precursor on a layer.", "In r²SCAN+rVV10, 39 bound states moved by 0.02 eV on average (1% of the binding), and by 0.2 eV at most. The tops of 34 fastest reactions moved by 0.11 eV (11% of the barrier): four were lower by 0.1 to 0.5 eV, and three were higher, the worst by 0.8 and 1.2 eV. Once a slower reaction's top fell by 0.5 eV, which made it the fastest. Both searches share their potentials and their rules for sites, so they can miss the same path.", "Outside the rates, energies are electronic ones, extrapolated to no smearing, with no zero-point, thermal or entropy terms and no spin–orbit coupling. They hold for this slab and coverage, and the slab's size wasn't varied for this case.", "The face is one ideal slab, without steps, defects or impurities other than any that its description names, and it carries one such molecule in each cell.", "These are calculated steps on ideal slabs, and no forecast of whether or where a film grows, even where the methods agree. A rule that we built on such steps called 22 of 50 published cases of selective deposition rightly (44%), where always saying “no selectivity” gets 25.", "The Al₂O₃ slab isn't in its lowest form. The values here count from the slab as it was prepared, unless they say otherwise."], "doubts": ["This is one patch of 1.1 nm² of one glass, whose sites differ from each other and from other patches'.", "Some of these results are doubtful; see the notes after them."], "binding": {"value": {"quantity": "adsorption energy, which is negative where it binds. With its sign turned it's the barrier to desorption, if none lies in the way of adsorption", "eV": {"r²SCAN+rVV10": -1.48, "HSE06-D3(BJ)": -1.58, "optB88-vdW": -1.66, "rev-vdW-DF2": -1.31, "ωB97M-V": -1.55}, "agreement": "The slab's 5 methods with dispersion agree on the sign, and span 0.35 eV, or 24% of r²SCAN+rVV10's value."}, "relaxed_poses_above_the_lowest_in_r²SCAN+rVV10_eV": "0.00, 0.00, 0.18, 0.18, 0.22, 0.27. These are the relaxations' own energies, before any search for a lower magnetic state.", "held_by": "2 hydrogen bonds between its O and the face's H", "shortest_distances_Å": {"its O to the face's H": 1.77}, "states": {"the surface alone": {"bonded_neighbours_Å": {"H202": "O200 0.96", "H207": "O205 0.96"}, "bader_charges_e": {"H202": 0.61, "H207": 0.58}, "gap_eV": {"r²SCAN+rVV10": 4.59, "HSE06-D3(BJ)": 5.68}, "band_edges_from_the_vacuum_eV": {"r²SCAN+rVV10": {"highest_filled": -6.72, "lowest_empty": -2.13}, "HSE06-D3(BJ)": {"highest_filled": -7.6, "lowest_empty": -1.92}}, "dipole_e_Å": -0.48}, "the free molecule": {"bonded_neighbours_Å": {"Ru223": "C254 1.86, C252 1.86, O240 2.05, O230 2.05, O244 2.06, O226 2.06", "O226": "C225 1.27, Ru223 2.06", "O240": "C239 1.27, Ru223 2.05"}, "bader_charges_e": {"Ru223": 1.44, "O226": -1.18, "O240": -1.16}, "homo_lumo_gap_eV": {"r²SCAN+rVV10": 3.42, "HSE06-D3(BJ)": 4.34}}, "the bound molecule": {"bonded_neighbours_Å": {"H202": "O200 0.98", "H207": "O205 0.97", "Ru223": "C254 1.85, C252 1.86, O230 2.05, O240 2.06, O244 2.06, O226 2.08", "O226": "C225 1.29, Ru223 2.08", "O240": "C239 1.28, Ru223 2.06"}, "bader_charges_e": {"H202": 0.65, "H207": 0.61, "Ru223": 1.43, "O226": -1.21, "O240": -1.18, "sum over the atoms from the gas": 0.0}, "gap_eV": {"r²SCAN+rVV10": 3.47, "HSE06-D3(BJ)": 4.38}, "dipole_e_Å": -0.24}}, "vibrations": {"method": "r²SCAN+rVV10, harmonic, with imaginary wavenumbers written as negative", "moving_atoms": "C12H17O7Ru", "zero_point_energy_less_the_reactants_eV": 0.08, "wavenumbers_per_cm": [3899, 3548, 3342, 3194, 3172, 3153, 3144, 3133, 3120, 3103, 3100, 3093, 3082, 3035, 3017, 3015, 2968, 2087, 2023, 1593, 1582, 1555, 1551, 1492, 1487, 1481, 1475, 1474, 1466, 1464, 1462, 1433, 1420, 1394, 1386, 1381, 1370, 1292, 1287, 1228, 1226, 1062, 1050, 1049, 1046, 1044, 1043, 1032, 1031, 997, 964, 962, 948, 946, 903, 840, 804, 741, 711, 702, 697, 677, 672, 664, 656, 637, 622, 615, 591, 567, 560, 550, 535, 519, 483, 460, 448, 437, 428, 315, 296, 282, 267, 266, 258, 257, 232, 223, 208, 197, 186, 185, 181, 160, 153, 146, 119, 111, 109, 97, 91, 85, 83, 70, 66, 56, 47, 44, 35, 27, 22]}, "positions_Å": "O200 10.18 8.34 16.45; H202 10.67 8.79 17.17; O205 7.48 9.59 16.76; H207 7.74 9.57 17.69; Ru223 10.07 11.28 19.37; C224 13.39 9.32 17.44; C225 12.53 10.46 17.89; O226 11.30 10.16 18.11; C227 13.11 11.71 18.09; C228 12.55 12.79 18.80; C229 13.35 14.06 18.90; O230 11.44 12.81 19.41; H231 12.84 8.62 16.82; H232 13.71 8.78 18.34; H233 14.28 9.66 16.91; H234 14.12 11.84 17.75; H235 13.46 14.33 19.95; H236 14.33 13.95 18.44; H237 12.78 14.85 18.41; C238 8.01 7.49 19.75; C239 9.01 8.58 20.00; O240 8.84 9.63 19.29; C241 10.02 8.37 20.94; C242 11.08 9.23 21.26; C243 12.10 8.79 22.27; O244 11.28 10.39 20.79; H245 7.93 6.82 20.60; H246 7.04 7.92 19.51; H247 8.34 6.91 18.88; H248 10.00 7.42 21.45; H249 13.09 8.79 21.80; H250 12.14 9.51 23.08; H251 11.89 7.80 22.67; C252 9.00 12.18 18.14; O253 8.24 12.78 17.52; C254 9.05 12.09 20.68; O255 8.41 12.58 21.50"}, "reactions": [{"sort": "exchange of its acac with the face's O–H", "equation": "O–H* + Ru(acac)₂(CO)₂ → O–Ru(acac)(CO)₂* + Hacac", "reacting_bonds": {"where_the_path's_search_began": "at an OH bonded to one Al, with that group's own hydrogen", "bonds_to_form": ["H207–O226", "Ru223–O205"], "bonds_to_break": ["O205–H207"], "bonds_free_to_break_or_stay": ["Ru223–O226", "Ru223–O230"]}, "outcome": "Two saddles were found on the path.", "values": [{"quantity": "barrier, from the bound molecule to the highest saddle", "eV": {"r²SCAN+rVV10": 1.73, "HSE06-D3(BJ)": 1.68, "optB88-vdW": 1.75, "rev-vdW-DF2": 1.72, "ωB97M-V": 1.8}, "agreement": "The slab's 5 methods with dispersion span 0.12 eV, or 7% of r²SCAN+rVV10's value."}, {"quantity": "energy of the highest saddle, from the reactants apart", "eV": {"r²SCAN+rVV10": 0.25, "HSE06-D3(BJ)": 0.1, "optB88-vdW": 0.09, "rev-vdW-DF2": 0.41, "ωB97M-V": 0.24}, "agreement": "The slab's 5 methods with dispersion agree on the sign, and span 0.32 eV, or 128% of r²SCAN+rVV10's value."}, {"quantity": "reaction energy with all the products on the surface, from the reactants apart", "eV": {"r²SCAN+rVV10": -0.65, "HSE06-D3(BJ)": -0.64, "optB88-vdW": -0.84, "rev-vdW-DF2": -0.45, "ωB97M-V": -0.63}, "agreement": "The slab's 5 methods with dispersion agree on the sign, and span 0.39 eV, or 60% of r²SCAN+rVV10's value."}, {"quantity": "reaction energy with the by-product in the gas, from the reactants apart", "eV": {"r²SCAN+rVV10": 0.96, "HSE06-D3(BJ)": 0.79, "optB88-vdW": 0.81, "rev-vdW-DF2": 1.0, "ωB97M-V": 1.02}, "agreement": "The slab's 5 methods with dispersion agree on the sign, and span 0.23 eV, or 24% of r²SCAN+rVV10's value."}, {"quantity": "desorption energy of the by-product, which includes the surface's relaxation afterwards, with no barrier searched for", "eV": {"r²SCAN+rVV10": 1.61, "HSE06-D3(BJ)": 1.43, "optB88-vdW": 1.65, "rev-vdW-DF2": 1.45, "ωB97M-V": 1.65}, "agreement": "The slab's 5 methods with dispersion agree on the sign, and span 0.22 eV, or 14% of r²SCAN+rVV10's value."}], "notes": ["Where two minima follow each other on the path, the saddle between them wasn't located. They can differ in conformation or in bonding.", "HSE06-D3(BJ)'s values are less sure, since the program warned of saddle 1 and the surface after the step (dispersion reference change)."], "states": [{"state": "the path's start", "is": "a minimum", "energy_eV": -1.02, "lengths_Å": {"H207–O226": 1.83, "Ru223–O205": 3.95, "O205–H207": 0.97, "Ru223–O226": 2.08, "Ru223–O230": 2.05}, "bonded_neighbours_Å": {"O205": "H207 0.97, Al167 1.73", "H207": "O205 0.97", "Ru223": "C252 1.85, C254 1.86, O230 2.05, O244 2.06, O240 2.06, O226 2.08", "O226": "C225 1.28, Ru223 2.08", "O230": "C228 1.27, Ru223 2.05"}, "bader_charges_e": {"O205": -1.47, "H207": 0.63, "Ru223": 1.45, "O226": -1.2, "O230": -1.15, "sum over the atoms from the gas": 0.0}, "gap_eV": {"r²SCAN+rVV10": 3.57, "HSE06-D3(BJ)": 4.47}, "dipole_e_Å": 0.05}, {"state": "saddle 1", "is": "a saddle", "energy_eV": 0.25, "lengths_Å": {"H207–O226": 1.56, "Ru223–O205": 2.65, "O205–H207": 0.99, "Ru223–O226": 2.77, "Ru223–O230": 2.07}, "angles_deg": {"O205–H207–O226": 156, "Ru223–O226–H207": 69, "H207–O205–Ru223": 80, "O226–Ru223–O205": 55, "O230–Ru223–O205": 97}, "imaginary_wavenumber_per_cm": 100, "bonded_neighbours_Å": {"O205": "H207 0.99, Al167 1.74", "H207": "O205 0.99", "Ru223": "C254 1.80, C252 1.85, O240 2.05, O230 2.07, O244 2.07", "O226": "C225 1.25", "O230": "C228 1.30, Ru223 2.07"}, "bader_charges_e": {"O205": -1.46, "H207": 0.65, "Ru223": 1.4, "O226": -1.25, "O230": -1.19}, "gap_eV": {"r²SCAN+rVV10": 2.78, "HSE06-D3(BJ)": 3.75}, "dipole_e_Å": -0.32}, {"state": "intermediate 1", "is": "a minimum", "energy_eV": -0.83, "lengths_Å": {"H207–O226": 1.58, "Ru223–O205": 2.18, "O205–H207": 1.01, "Ru223–O226": 3.94, "Ru223–O230": 2.05}}, {"state": "intermediate 2", "is": "a minimum", "energy_eV": -0.84, "lengths_Å": {"H207–O226": 1.59, "Ru223–O205": 2.18, "O205–H207": 1.02, "Ru223–O226": 3.94, "Ru223–O230": 2.03}}, {"state": "saddle 2", "is": "a saddle", "energy_eV": -0.63, "lengths_Å": {"H207–O226": 1.08, "Ru223–O205": 2.12, "O205–H207": 1.44, "Ru223–O226": 3.84, "Ru223–O230": 2.04}, "angles_deg": {"O205–H207–O226": 157, "Ru223–O226–H207": 18, "H207–O205–Ru223": 103, "O226–Ru223–O205": 36, "O230–Ru223–O205": 75}, "imaginary_wavenumber_per_cm": 131, "bonded_neighbours_Å": {"O205": "Al167 1.74, Ru223 2.12", "H207": "O226 1.08", "Ru223": "C252 1.85, C254 1.85, O230 2.04, O240 2.07, O244 2.07, O205 2.12", "O226": "H207 1.08, C225 1.30", "O230": "C228 1.27, Ru223 2.04"}, "bader_charges_e": {"O205": -1.42, "H207": 0.65, "Ru223": 1.45, "O226": -1.24, "O230": -1.17}, "gap_eV": {"r²SCAN+rVV10": 3.14, "HSE06-D3(BJ)": 4.14}, "dipole_e_Å": -0.07}, {"state": "the path's end", "is": "a minimum", "energy_eV": -0.65, "lengths_Å": {"H207–O226": 1.0, "Ru223–O205": 2.06, "O205–H207": 2.22, "Ru223–O226": 4.01, "Ru223–O230": 2.06}, "bonded_neighbours_Å": {"O205": "Al167 1.72, Ru223 2.06", "H207": "O226 1.00", "Ru223": "C252 1.84, C254 1.86, O230 2.06, O240 2.06, O205 2.06, O244 2.07", "O226": "H207 1.00, C225 1.31", "O230": "C228 1.27, Ru223 2.06"}, "bader_charges_e": {"O205": -1.43, "H207": 0.66, "Ru223": 1.47, "O226": -1.2, "O230": -1.19}, "gap_eV": {"r²SCAN+rVV10": 3.0, "HSE06-D3(BJ)": 3.98}, "dipole_e_Å": 0.02}, {"state": "the surface after the step", "is": "a minimum", "lengths_Å": {"Ru223–O205": 1.96}, "bonded_neighbours_Å": {"O205": "Al167 1.74, Ru223 1.96", "Ru223": "C254 1.81, C252 1.85, O205 1.96, O240 2.07, O244 2.07"}, "bader_charges_e": {"O205": -1.32, "Ru223": 1.35}, "gap_eV": {"r²SCAN+rVV10": 2.38, "HSE06-D3(BJ)": 3.55}, "band_edges_from_the_vacuum_eV": {"r²SCAN+rVV10": {"highest_filled": -6.04, "lowest_empty": -3.65}, "HSE06-D3(BJ)": {"highest_filled": -6.65, "lowest_empty": -3.09}}, "dipole_e_Å": -0.57}, {"state": "the leaving gas", "is": "a molecule of C₅H₈O₂", "lengths_Å": {"H207–O226": 1.03}, "bonded_neighbours_Å": {"H207": "O226 1.03", "O226": "H207 1.03, C225 1.31", "O230": "C228 1.25"}, "bader_charges_e": {"H207": 0.64, "O226": -1.2, "O230": -1.2}, "homo_lumo_gap_eV": {"r²SCAN+rVV10": 4.08, "HSE06-D3(BJ)": 4.96}}], "vibrations_at_its_top": {"method": "r²SCAN+rVV10, harmonic, with imaginary wavenumbers written as negative", "moving_atoms": "C12H16O7Ru", "zero_point_energy_less_the_reactants_eV": 0.01, "wavenumbers_per_cm": [3502, 3287, 3188, 3181, 3142, 3134, 3128, 3114, 3100, 3097, 3087, 3083, 3033, 3025, 3018, 3007, 2089, 2020, 1629, 1598, 1554, 1545, 1492, 1483, 1479, 1476, 1464, 1463, 1463, 1456, 1442, 1421, 1379, 1378, 1371, 1364, 1289, 1262, 1218, 1215, 1054, 1045, 1044, 1042, 1041, 1039, 1039, 1035, 1029, 1019, 959, 948, 946, 940, 802, 797, 792, 698, 679, 677, 667, 664, 657, 649, 615, 584, 566, 565, 561, 543, 535, 507, 492, 450, 435, 418, 405, 337, 300, 285, 269, 248, 239, 230, 217, 198, 174, 163, 155, 140, 136, 117, 115, 112, 106, 100, 88, 75, 69, 67, 61, 51, 44, 35, 25, 18, 13, -102]}, "positions_Å": {"saddle 1": "Al167 8.78 9.05 15.66; O205 7.57 9.63 16.77; H207 7.13 8.91 17.26; Ru223 8.15 10.33 19.25; C224 6.08 5.80 18.76; C225 6.93 6.99 19.12; O226 6.73 8.07 18.52; C227 7.95 6.79 20.08; C228 9.08 7.56 20.24; C229 10.22 7.03 21.07; O230 9.36 8.70 19.68; H231 6.63 5.25 17.99; H232 5.13 6.13 18.33; H233 5.93 5.14 19.61; H234 7.96 5.83 20.58; H235 10.47 7.76 21.85; H236 9.99 6.07 21.53; H237 11.10 6.93 20.44; C238 5.00 13.20 18.51; C239 5.72 12.04 19.13; O240 6.89 11.82 18.65; C241 5.07 11.30 20.12; C242 5.57 10.17 20.77; C243 4.72 9.45 21.77; O244 6.71 9.65 20.59; H245 4.49 13.79 19.27; H246 5.69 13.83 17.96; H247 4.22 12.83 17.84; H248 4.08 11.63 20.39; H249 4.54 8.43 21.41; H250 5.26 9.36 22.71; H251 3.76 9.95 21.94; C252 9.54 10.93 18.18; O253 10.46 11.26 17.58; C254 8.83 11.30 20.60; O255 9.26 11.93 21.46", "the surface after the step": "Al167 8.79 9.08 15.68; O205 7.72 9.79 16.87; Ru223 8.32 11.27 18.00; C238 7.56 15.53 17.87; C239 7.30 14.06 18.02; O240 8.36 13.34 18.11; C241 5.97 13.62 18.08; C242 5.55 12.33 18.45; C243 4.11 12.07 18.76; O244 6.31 11.31 18.51; H245 7.37 16.03 18.82; H246 8.59 15.71 17.58; H247 6.89 15.97 17.13; H248 5.22 14.39 18.04; H249 3.71 11.49 17.92; H250 4.04 11.46 19.66; H251 3.52 12.98 18.86; C252 10.13 11.15 17.63; O253 11.26 11.03 17.50; C254 8.75 11.08 19.75; O255 9.00 10.87 20.85"}}, {"sort": "loss of its CO to the gas", "equation": "Ru(acac)₂(CO)₂ → Ru(acac)₂(CO)* + CO", "outcome": "DFT joined no sound path from the reactants to the product. A proposed top converged to a saddle, which wasn't followed down.", "doubts": ["Some of these results are doubtful; see the notes after them."], "values": [{"quantity": "barrier, from the bound molecule to the highest saddle", "eV": {"r²SCAN+rVV10": 2.09, "HSE06-D3(BJ)": 1.93, "optB88-vdW": 2.04, "rev-vdW-DF2": 2.18, "ωB97M-V": 1.51}, "agreement": "The slab's 5 methods with dispersion span 0.67 eV, or 32% of r²SCAN+rVV10's value."}, {"quantity": "energy of the highest saddle, from the reactants apart", "eV": {"r²SCAN+rVV10": 0.61, "HSE06-D3(BJ)": 0.35, "optB88-vdW": 0.38, "rev-vdW-DF2": 0.87, "ωB97M-V": -0.05}, "agreement": "The slab's 5 methods with dispersion disagree on the sign, and span 0.92 eV, or 151% of r²SCAN+rVV10's value."}, {"quantity": "reaction energy with the by-product in the gas, from the reactants apart", "eV": {"r²SCAN+rVV10": 0.0, "HSE06-D3(BJ)": -0.11, "optB88-vdW": -0.08, "rev-vdW-DF2": 0.28, "ωB97M-V": -0.45}, "agreement": "The slab's 5 methods with dispersion disagree on the sign, and span 0.73 eV."}], "notes": ["HSE06-D3(BJ)'s values are less sure, since the program warned of the saddle (dispersion reference change)."], "states": [{"state": "the saddle", "lengths_Å": {"Ru223–O141": 2.82, "Ru223–C252": 2.94}, "imaginary_wavenumber_per_cm": 101, "bonded_neighbours_Å": {"O141": "H203 0.99, Al177 1.88, Al175 1.91", "Ru223": "C254 1.82, O244 1.98, O240 2.03, O230 2.06, O226 2.16", "C252": "O253 1.13"}, "bader_charges_e": {"O141": -1.49, "Ru223": 1.36, "C252": 1.19}, "gap_eV": {"r²SCAN+rVV10": 2.32, "HSE06-D3(BJ)": 3.6}, "dipole_e_Å": 0.19}, {"state": "the surface after the step", "is": "a minimum", "lengths_Å": {"Ru223–O217": 2.1}, "bonded_neighbours_Å": {"O217": "H219 0.96, Al145 1.85, Ru223 2.10", "Ru223": "C254 1.80, O244 2.03, O240 2.04, O230 2.05, O226 2.07, O217 2.10"}, "bader_charges_e": {"O217": -1.31, "Ru223": 1.44}, "gap_eV": {"r²SCAN+rVV10": 2.47, "HSE06-D3(BJ)": 3.68}, "band_edges_from_the_vacuum_eV": {"r²SCAN+rVV10": {"highest_filled": -4.41, "lowest_empty": -1.94}, "HSE06-D3(BJ)": {"highest_filled": -5.26, "lowest_empty": -1.57}}, "dipole_e_Å": -0.02}], "notes_on_the_results": {"doubts": ["Its saddle is DFT's version of a proposed path's top, and wasn't joined to the reactants and the product, so a higher one may lie on the way."]}}], "other_sorts_that_were_searched": [{"sort": "scission of its Ru–acac bond", "equation": "Ru(acac)₂(CO)₂ → Ru(acac)(CO)₂* + acac*", "outcome": "In DFT its product fell back, with no barrier."}], "rates": {"about": "Rates are by transition-state theory, from each named method's energies on r²SCAN+rVV10's structures, with a value for each temperature. The spread is the range of the methods' logarithms. rev-vdW-DF2 and optB88-vdW are close kin, so their agreement shows little. Gases are ideal, with their translation, rigid rotation, symmetry number and spin. Calculated vibrations are r²SCAN+rVV10's harmonic ones, of the whole molecule and of the surface's light atoms that it engages. A small imaginary one counts as real, and any under 50 cm⁻¹ is raised to that. Estimated vibrations come from a rule of ours, which turns a gas's rigid motions into soft vibrations and is fitted to calculated ones, so their prefactors are only typical ones. On 919 calculated states, most of them outside that fit, it misses the free energy's thermal part by 12% on average (about 13-fold in a rate at 280 °C), and by far more with bulky ligands, so it's shifted to match a like calculated state where there is one. Every site is taken to cover 0.2 nm², to match the calculated one, to ignore its neighbours and to trap each molecule that strikes it while it's empty. Desorption follows from that by detailed balance. “At once” marks a constant over kT/h, about 10¹³ s⁻¹, where this theory fails and no spread is given. A reaction's rate is how fast an unreacted site is converted for good, if that were its only reaction. A product can fall back until its by-product leaves, or until a further step uses it up, which is assumed to take a second. Only the time that a site spends unreacted is counted, so a rate can exceed that step's. The rate includes the wait for a molecule, so it can't exceed the collisions, and methods that all reach that limit may still differ on the barrier. Tunnelling, other conformers and a weakly bound molecule's free gliding are left out, so the spread isn't the whole error. These are single steps on an ideal face, and not rates of growth.", "celsius": [150, 250, 350, 450], "gas_pressure_Pa": 10, "log10_collisions_with_a_site_per_second": [4.1, 4.1, 4.0, 4.0], "the_whole_molecule": {"vibrations": "calculated", "entropy_of_adsorption_J_per_mol_K_at_250_C_and_1_bar": -252, "desorption": {"log10_prefactor_per_second_at_250_C": 21.0, "arrhenius_activation_energy_eV_at_250_C": {"r²SCAN+rVV10": 1.38, "rev-vdW-DF2": 1.21, "optB88-vdW": 1.56, "HSE06-D3(BJ)": 1.48, "ωB97M-V": 1.45}, "log10_rate_constant_per_second": {"r²SCAN+rVV10": [4.6, 7.7, 9.8, 11.4], "rev-vdW-DF2": [6.6, 9.4, 11.3, 12.6], "optB88-vdW": [2.4, 6.0, 8.4, 10.1], "HSE06-D3(BJ)": [3.4, 6.8, 9.1, 10.7], "ωB97M-V": [3.7, 7.0, 9.3, 10.9], "spread": [4.2, 3.4, 2.9, 2.5]}}, "log10_share_of_sites_taken_if_it_did_not_react": {"r²SCAN+rVV10": [-0.6, -3.6, -5.8, -7.3], "rev-vdW-DF2": [-2.5, -5.3, -7.2, -8.6], "optB88-vdW": [0.0, -1.9, -4.3, -6.1], "HSE06-D3(BJ)": [-0.1, -2.7, -5.0, -6.7], "ωB97M-V": [-0.1, -3.0, -5.2, -6.9], "spread": [2.5, 3.4, 2.9, 2.5]}}, "reactions": [{"equation": "O–H* + Ru(acac)₂(CO)₂ → O–Ru(acac)(CO)₂* + Hacac", "vibrations": "calculated", "over_its_transition_state_from_the_bound_molecule": {"log10_prefactor_per_second_at_250_C": 14.1, "arrhenius_activation_energy_eV_at_250_C": {"r²SCAN+rVV10": 1.71, "rev-vdW-DF2": 1.7, "optB88-vdW": 1.73, "HSE06-D3(BJ)": 1.66, "ωB97M-V": 1.77}, "log10_rate_constant_per_second": {"r²SCAN+rVV10": [-6.2, -2.3, 0.3, 2.2], "rev-vdW-DF2": [-6.1, -2.3, 0.4, 2.3], "optB88-vdW": [-6.4, -2.5, 0.2, 2.1], "HSE06-D3(BJ)": [-5.6, -1.8, 0.7, 2.6], "ωB97M-V": [-7.0, -2.9, -0.2, 1.8], "spread": [1.4, 1.1, 0.9, 0.8]}}, "log10_reverse_rate_constant_per_second": {"r²SCAN+rVV10": [3.6, 5.6, 7.0, 8.0], "rev-vdW-DF2": [4.0, 6.0, 7.3, 8.2], "optB88-vdW": [3.2, 5.3, 6.7, 7.7], "HSE06-D3(BJ)": [5.4, 7.1, 8.2, 9.0], "ωB97M-V": [3.9, 5.8, 7.2, 8.1], "spread": [2.2, 1.8, 1.5, 1.3]}, "desorption_of_its_by_product": {"log10_prefactor_per_second_at_250_C": 18.9, "arrhenius_activation_energy_eV_at_250_C": {"r²SCAN+rVV10": 1.48, "rev-vdW-DF2": 1.31, "optB88-vdW": 1.52, "HSE06-D3(BJ)": 1.3, "ωB97M-V": 1.52}, "log10_rate_constant_per_second": {"r²SCAN+rVV10": [1.3, 4.7, 7.0, 8.6], "rev-vdW-DF2": [3.3, 6.3, 8.3, 9.7], "optB88-vdW": [0.9, 4.3, 6.7, 8.3], "HSE06-D3(BJ)": [3.4, 6.4, 8.4, 9.8], "ωB97M-V": [0.8, 4.3, 6.6, 8.3], "spread": [2.6, 2.1, 1.8, 1.5]}}, "log10_chance_that_a_colliding_molecule_reacts_before_it_leaves": {"r²SCAN+rVV10": [-13.0, -11.0, -9.8, -9.2], "rev-vdW-DF2": [-13.6, -11.8, -10.9, -10.3], "optB88-vdW": [-11.2, -9.5, -8.6, -8.1], "HSE06-D3(BJ)": [-11.1, -9.4, -8.6, -8.2], "ωB97M-V": [-13.7, -11.5, -10.1, -9.3], "spread": [2.6, 2.4, 2.3, 2.2]}, "log10_rate_per_site_per_second_if_it_were_the_only_reaction": {"r²SCAN+rVV10": [-9.0, -6.9, -5.8, -5.2], "rev-vdW-DF2": [-9.5, -7.7, -6.9, -6.3], "optB88-vdW": [-8.8, -5.4, -4.5, -4.1], "HSE06-D3(BJ)": [-7.7, -5.3, -4.5, -4.2], "ωB97M-V": [-10.1, -7.4, -6.1, -5.3], "spread": [2.4, 2.4, 2.4, 2.2]}}, {"equation": "Ru(acac)₂(CO)₂ → Ru(acac)₂(CO)* + CO", "vibrations": "calculated and estimated", "over_its_transition_state_from_the_bound_molecule": {"log10_prefactor_per_second_at_250_C": 13.9, "log10_rate_constant_per_second": {"r²SCAN+rVV10": [-10.8, -6.1, -2.9, -0.5], "rev-vdW-DF2": [-11.9, -6.9, -3.6, -1.2], "optB88-vdW": [-10.1, -5.5, -2.4, -0.2], "HSE06-D3(BJ)": [-8.9, -4.5, -1.6, 0.6], "ωB97M-V": [-3.8, -0.4, 1.9, 3.6], "spread": [8.1, 6.5, 5.5, 4.8]}}, "log10_rate_per_site_per_second_if_it_were_the_only_reaction": {"r²SCAN+rVV10": [-11.4, -9.7, -8.7, -7.9], "rev-vdW-DF2": [-14.4, -12.3, -10.8, -9.7], "optB88-vdW": [-10.1, -7.5, -6.8, -6.3], "HSE06-D3(BJ)": [-8.9, -7.2, -6.6, -6.1], "ωB97M-V": [-3.9, -3.4, -3.3, -3.3], "spread": [10.5, 8.9, 7.5, 6.4]}}]}, "notes_on_the_results": {"doubts": ["D3's coefficients for Ru switch near these structures, by a step of about 0.11 eV for each such atom, so HSE06-D3(BJ)'s values are less sure."]}, "run_times": ["placing of the adsorbate's starts, by geometry alone: 12 s on 4 vCPUs (Intel Xeon).", "relaxations with a learned potential, and not DFT, 2 runs (255 atoms): 3 to 92 s each on one shared H100.", "anneals by molecular dynamics, and relaxations with a learned potential, and not DFT, 3 runs (240 to 255 atoms): 26 to 51 s each on one shared H100.", "search for poses with the learned potential PET-MAD-S 1.6.0 and D3 (255 atoms): 4,898 s on 16 vCPUs (AMD EPYC).", "r²SCAN+rVV10 relaxation, with the learned potential PET-MAD choosing the steps, 17 runs (222 to 255 atoms): 76 to 1,176 s each on 16 vCPUs (AMD EPYC, Intel Xeon).", "r²SCAN+rVV10 single point, with a search for lower electronic states, 24 runs (222 to 255 atoms): 105 to 1,005 s each on 16 vCPUs (AMD EPYC, Intel Xeon).", "r²SCAN+rVV10 relaxation of a molecule in the DFT code, with the learned potential PET-MAD choosing the steps (33 atoms): 293 s on 16 vCPUs (AMD EPYC).", "r²SCAN+rVV10 single point of a molecule in the DFT code, with a search for lower electronic states (33 atoms): 55 s on 16 vCPUs (AMD EPYC).", "search for the step's paths with the learned potential PET-MAD and D3(BJ), 3 runs (255 atoms): 11,144 to 31,474 s each on 32 vCPUs (AMD EPYC).", "first guesses at the step's saddles with the learned potential PET-MAD and D3(BJ), 3 runs (255 atoms): 900 to 1,510 s each on 16 vCPUs (AMD EPYC, Intel Xeon).", "searches for saddles and their ends with a learned potential, and not DFT, 9 runs (255 atoms): 36 to 912 s each on one shared H100.", "turning groups about their bonds, with no energies, 3 runs: 5 to 6 s each on 4 vCPUs (AMD EPYC).", "checks of the proposed structures with the learned potential PET-MAD and D3(BJ), 3 runs (255 atoms): 841 to 4,406 s each on 8 vCPUs (AMD EPYC).", "r²SCAN+rVV10 search for saddles and their ends in the DFT code, with the learned potential PET-MAD choosing the steps, 3 runs (255 atoms): 11,543 to 29,745 s each on 32 vCPUs (Intel Xeon).", "r²SCAN+rVV10 search for saddles and their ends in the DFT code, with the learned potential PET-MAD choosing the steps, 2 runs (255 atoms): 5,114 to 6,097 s each on 16 vCPUs (AMD EPYC, Intel Xeon).", "r²SCAN+rVV10 relaxation of a molecule in the DFT code, with the learned potential PET-MAD choosing the steps, 2 runs (2 to 15 atoms): 17 to 84 s each on 8 vCPUs (AMD EPYC, Intel Xeon).", "r²SCAN+rVV10 single point of a molecule in the DFT code, with a search for lower electronic states, 2 runs (2 to 15 atoms): 32 to 67 s each on 8 vCPUs (AMD EPYC, Intel Xeon).", "rev-vdW-DF2 single point of a molecule in the DFT code, with a search for lower electronic states (33 atoms): 26 s on 16 vCPUs (AMD EPYC).", "optB88-vdW single point of a molecule in the DFT code, with a search for lower electronic states (33 atoms): 89 s on 16 vCPUs (Intel Xeon).", "HSE06-D3(BJ) single point of a molecule in the DFT code, with a search for lower electronic states (33 atoms): 57 s on 16 vCPUs (AMD EPYC).", "ωB97M-V single point of a molecule in the DFT code, with a search for lower electronic states (33 atoms): 780 s on 16 vCPUs (Intel Xeon).", "rev-vdW-DF2 single point of a molecule in the DFT code, with a search for lower electronic states, 2 runs (2 to 15 atoms): 14 to 43 s each on 8 vCPUs (AMD EPYC, Intel Xeon).", "optB88-vdW single point of a molecule in the DFT code, with a search for lower electronic states, 2 runs (2 to 15 atoms): 15 to 40 s each on 8 vCPUs (AMD EPYC, Intel Xeon).", "HSE06-D3(BJ) single point of a molecule in the DFT code, with a search for lower electronic states, 2 runs (2 to 15 atoms): 13 to 57 s each on 8 vCPUs (AMD EPYC, Intel Xeon).", "ωB97M-V single point of a molecule in the DFT code, with a search for lower electronic states, 2 runs (2 to 15 atoms): 31 to 134 s each on 8 vCPUs (AMD EPYC, Intel Xeon).", "rev-vdW-DF2 single point, with a search for lower electronic states, 4 runs (222 to 255 atoms): 118 to 521 s each on 16 vCPUs (AMD EPYC, Intel Xeon).", "optB88-vdW single point, with a search for lower electronic states, 4 runs (222 to 255 atoms): 133 to 497 s each on 16 vCPUs (AMD EPYC, Intel Xeon).", "HSE06-D3(BJ) single point, with a search for lower electronic states (222 atoms): 18 s on one H200.", "ωB97M-V single point, with a search for lower electronic states (222 atoms): 64 s on one H200.", "rev-vdW-DF2 single points on 5 structures in the DFT code, with a search for lower electronic states (255 atoms): 685 s on 16 vCPUs (AMD EPYC).", "optB88-vdW single points on 5 structures in the DFT code, with a search for lower electronic states (255 atoms): 670 s on 16 vCPUs (AMD EPYC).", "HSE06-D3(BJ) single points on 5 structures in the DFT code, with a search for lower electronic states (255 atoms): 3,915 s on 16 vCPUs (AMD EPYC).", "a run of the DFT code that needed more memory, 4 runs (240 to 255 atoms): 558 to 1,520 s each on 16 vCPUs (Intel Xeon).", "ωB97M-V single points on 5 structures in the DFT code, with a search for lower electronic states (255 atoms): 11,669 s on 32 vCPUs (AMD EPYC).", "search for the lowest product with the learned potential PET-MAD and D3(BJ) (255 atoms): 1,617 s on 16 vCPUs (AMD EPYC).", "r²SCAN+rVV10 search near a path's top in the DFT code, with the learned potential PET-MAD choosing the steps, 2 runs (255 atoms): 909 to 1,389 s each on 16 vCPUs (Intel Xeon).", "HSE06-D3(BJ) single point, with a search for lower electronic states, 3 runs (253 to 255 atoms): 1,261 to 2,255 s each on 16 vCPUs (AMD EPYC, Intel Xeon).", "ωB97M-V single point, with a search for lower electronic states, 3 runs (253 to 255 atoms): 1,824 to 10,315 s each on 32 vCPUs (AMD EPYC, Intel Xeon).", "r²SCAN+rVV10 force constants by finite differences in the DFT code, 29 runs (33 to 255 atoms): 396 to 4,528 s each on 16 vCPUs (AMD EPYC, Intel Xeon).", "r²SCAN+rVV10 force constants by finite differences in the DFT code (15 atoms): 504 s on 8 vCPUs (AMD EPYC)."]}